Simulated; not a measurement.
{"step": "Al(CH3CH(CH2)CH3)2(acac)* → Al(CH3CH(CH2)CH3)2* + acac*", "abbreviations": {"CH3CH(CH2)CH3": "isobutyl, C4H9", "acac": "acetylacetonate, C5H7O2"}, "face": "CoAl(110)", "about": "Part of a network of reactions for the thermal atomic layer deposition of CoAl on itself. The slab was cut from the crystal at rev-vdW-DF2's lattice (a = 2.839 Å), and is 6.2 Å thick, with its lowest 50% of atoms held and Al and Co outermost. It's the face that NiAl and RhAl have lowest in rev-vdW-DF2, and its surface energy is 5% above that of CoAl's own lowest, (210), at the middle of the film's range of chemical potentials. In rev-vdW-DF2's tests of this slab with Cl, CO and an adatom, a finer k-mesh than the energies' moved an energy of adsorption by up to 0.02 eV (0.8%), a wider cell (where the site was the same) by 0.006 eV (0.3%), and more held layers by 0.04 eV (1.9%), where the percentages are of those energies' mean size. The clean slab has no moment in rev-vdW-DF2, but r²SCAN+rVV10 has a magnetic state that is 41 meV an atom lower, which isn't used.", "method": "Plane-wave PAW DFT in our DFT code. rev-vdW-DF2 made the structures and vibrations, from starts that learned potentials proposed, and r²SCAN+rVV10, optB88-vdW and RPBE are single points on those structures. optB88-vdW is close kin to rev-vdW-DF2, so their agreement shows little, and RPBE has no dispersion, so it binds large fragments too weakly. A star marks what is adsorbed. Each fragment is alone in its cell on a clean face, where a film that grows is crowded and rough. Energies are electronic, with no zero-point energy unless they say so. The slab is Al56Co56, with its lowest 56 atoms held, in a cell of 1.60 nm² by 27.5 Å, with a dipole correction. Its k-mesh is 2×2 shifted for structures and 2×2 shifted for energies, which are extrapolated from a Gaussian smearing of 0.2 eV. Each energy had a search for lower electronic states. rev-vdW-DF2's also tested for a magnet, and the other methods have spin only where it found one. Wavenumbers are with the slab held still, so by the reduced mass the stretch of a bond to one of its atoms is too low, by up to about half where that atom is much the lighter. Reactants and products are each at their lowest found, and apart, from runs that aren't among those timed here. Free molecules and solids were relaxed in rev-vdW-DF2 too, in cells and meshes of their own, and each method has one cutoff for them and the slab. Atoms count as bonded within 1.22 times the sum of their covalent radii plus 0.1 Å, and hollows of different stacking aren't told apart.", "search": "The learned potential PET-MAD began 64 scans, and refined the lowest, which it also tried at 24 other places. Another learned potential climbed from 32 copies of the lowest tops. DFT tried 2 of the lowest paths, and a lower one may exist. Moves between sites and conformers are taken to be faster than the step. One calculator jumped between all these structures, which is the likely cause of any warning on its trajectory's energy.", "known_errors": ["Against 15 barriers of small molecules on Ru, Rh, Ir and NiAl, derived from measurements (three are those of functionals that match molecular beams, one of them RPBE), the mean absolute error was 0.41 eV (46% of the mean size) in rev-vdW-DF2, 0.50 (55%) in r²SCAN+rVV10, 0.35 (39%) in optB88-vdW and 0.16 (18%) in RPBE. On average rev-vdW-DF2 put the 7 from the gas 0.56 eV (77%) too low, the 5 splittings on the surface 0.29 eV (31%) too low and the 3 recombinations 0.28 eV (22%) too high. In rev-vdW-DF2, 29 differences between them of over 0.2 eV (0.87 on average) were 58% off, and 86% had the right sign. So rev-vdW-DF2 missed our pass mark (0.2 eV and 25%, with differences under 50% off and 85% right in sign). RPBE met it. Trends between faces are barely tested. No measured case had a halogen, a precursor or a large ligand, or was on Mo or a silicide.", "In all 26 whole reactions that were checked against tabulated enthalpies (of metal halides, carbonyls and RuO₄), all four methods put the way from the gaseous precursor to the film too far uphill, by a mean 1.6 to 1.9 eV a molecule (47% to 57% of the mean size). Their spread doesn't show this error, and how it's shared among the steps is unknown.", "A random 162 steps were searched again on PET-MAD alone, about three times as hard and from another seed. In rev-vdW-DF2 its top was over 0.1 eV lower (about 14% of a typical barrier) in 24, and that much higher in 11. Only 10 of the lower ones were converged saddles that lead to the products, and those were at most 0.5 eV lower.", "As a test of the program alone, VASP made r²SCAN+rVV10 single points on the same structures for 1099 steps of smaller fragments without spin. Its barriers differed from our DFT code's by a mean 0.004 eV (0.6% of their mean size), and by at most 0.03."], "outcome": "The top is a saddle that was converged on DFT's forces, with a negative curvature along its mode. DFT relaxations from its two sides gave the structures before and after it. Those could stop at 0.05 eV/Å, so either may be a shelf and no true minimum. It's the highest point of a path of several stages, not all of which DFT followed. The reactants are still whole on both sides of this saddle, so it only changes how they're bound. A further search went on from there towards the products, and its top lies 0.25 eV lower in rev-vdW-DF2.", "top_above_the_reactants_eV": {"rev-vdW-DF2": 0.93, "r²SCAN+rVV10": 1.05, "optB88-vdW": 0.94, "RPBE": 1.07, "range": "0.14 eV, 14% of their mean size (0.12 eV without RPBE)"}, "top_above_the_free_molecule_eV": {"rev-vdW-DF2": -1.14, "r²SCAN+rVV10": -1.31, "optB88-vdW": -1.14, "RPBE": 1.8, "range": "3.11 eV, 231% of their mean size (0.17 eV without RPBE)", "signs": "differ, but only by RPBE's"}, "reaction_energy_eV": {"rev-vdW-DF2": 0.15, "r²SCAN+rVV10": 0.02, "optB88-vdW": 0.27, "RPBE": 0.36, "range": "0.34 eV, 170% of their mean size (0.25 eV without RPBE)", "signs": "too near zero to tell"}, "rates": {"about": "By transition-state theory, at kT/h over the highest in free energy of the top and the two sides, with no tunnelling, diffusion or count of equivalent paths. Where two fragments meet, a constant is per site, and is to be multiplied by both coverages. The adsorbate's atoms vibrate harmonically on a rigid slab, with imaginary modes and those under 50 cm⁻¹ raised to that, which understates the entropy of what is loosely bound.", "°C": [200, 300, 400], "forward": {"rev-vdW-DF2_zero_point_change_to_the_top_eV": -0.06, "rev-vdW-DF2_prefactor_over_the_top_at_300_°C_per_s": "5.1e+12", "log10_rate_constant_per_s": {"rev-vdW-DF2": [3.4, 5.1, 6.2], "r²SCAN+rVV10": [2.1, 4.0, 5.3], "optB88-vdW": [3.2, 5.0, 6.2], "RPBE": [1.9, 3.8, 5.2], "range": [1.5, 1.3, 1.0], "range_without_RPBE": [1.3, 1.1, 0.9]}}, "backward": {"rev-vdW-DF2_zero_point_change_to_the_top_eV": 0.05, "rev-vdW-DF2_prefactor_over_the_top_at_300_°C_per_s": "1.3e+12", "log10_rate_constant_per_s": {"rev-vdW-DF2": [3.4, 4.9, 6.0], "r²SCAN+rVV10": [0.6, 2.6, 4.0], "optB88-vdW": [4.5, 5.8, 6.7], "RPBE": [4.0, 5.4, 6.4], "range": [3.9, 3.2, 2.7], "range_without_RPBE": [3.9, 3.2, 2.7]}}, "from_the_gas": {"about": "Of an ideal gas that is trapped at every collision, and then either leaves or takes this step, on 15 sites a nm².", "collisions_per_site_and_s_at_10_Pa": [5200.0, 4700.0, 4400.0], "log10_chance_per_collision": {"rev-vdW-DF2": [0.0, 0.0, -0.3], "r²SCAN+rVV10": [0.0, 0.0, 0.0], "optB88-vdW": [0.0, 0.0, -0.3], "RPBE": [-27.5, -24.2, -21.9], "range": [27.5, 24.2, 21.9], "range_without_RPBE": [0.0, 0.0, 0.3]}}}, "in_rev-vdW-DF2": {"apart": {"Al(CH3CH(CH2)CH3)2(acac)*": "H to 1 Co; C to 1 Co (×2); O to 1 Al (×2); C to 1 Al and 1 Co", "Al(CH3CH(CH2)CH3)2*": "Al to 1 Co", "acac*": "C to 1 Co (×2); O to 1 Al and 1 Co (×2); C to 1 Al and 1 Co"}, "along_the_path": {"before": {"eV_against_the_top_on_the_structures_mesh": -0.67, "parting_Al1–O41_Å": 1.85, "bonded": "C to 1 Al and 1 Co; O to 1 Al (×2); C to 1 Co (×2)"}, "top": {"eV_against_the_top_on_the_structures_mesh": 0.0, "parting_Al1–O41_Å": 1.9, "bonded": "Al to 2 Al and 1 Co; H to 1 Co; C to 1 Al and 1 Co; O to 1 Al (×2); C to 1 Co (×2)"}, "after": {"eV_against_the_top_on_the_structures_mesh": -0.65, "parting_Al1–O41_Å": 1.93, "bonded": "Al to 2 Al and 1 Co; C to 1 Co (×3); O to 1 Al and 1 Co; O to 1 Al"}}, "at_the_top": {"bonds_to_the_slab_Å": {"Al1–Co(s)": [2.73], "Al1–Al(s)": [3.05, 3.06], "H6–Co(s)": [1.82], "C32–Co(s)": [2.05], "C32–Al(s)": [2.52], "O33–Al(s)": [1.83], "C34–Co(s)": [2.15], "C36–Co(s)": [2.02], "O41–Al(s)": [1.96]}, "own_bonds_Å": {"Al1–C2": 2.06, "C2–C5": 1.51, "C5–H6": 1.16, "C5–C7": 1.53, "C5–C11": 1.53, "Al1–C15": 2.0, "C15–C18": 1.55, "C18–C20": 1.53, "C18–C24": 1.53, "C28–C32": 1.52, "Al1–O33": 2.34, "C32–O33": 1.41, "C32–C34": 1.48, "C34–C36": 1.46, "C36–C37": 1.52, "Al1–O41": 1.9, "C36–O41": 1.43}, "bader_charge_e": -1.32, "bader_charges_e": {"Al1": 2.17, "C2": -0.57, "C5": 0.06, "C7": 0.01, "C11": 0.0, "C15": -0.62, "C18": 0.09, "C20": 0.02, "C24": 0.02, "C28": 0.03, "C32": 0.34, "O33": -1.32, "C34": -0.17, "C36": 0.32, "C37": 0.03, "O41": -1.39}, "work_function_eV": {"clean": 5.01, "with_it": 4.65}, "d_band_centre_of_the_bonded_atoms_when_clean_eV": -0.72, "largest_move_of_a_slab_atom_Å": 0.2, "wavenumbers_cm-1": "64i 28 54 59 69 79 87 102 118 132 139 163 179 187 196 207 221 229 242 249 255 260 275 283 287 304 321 329 340 367 372 387 390 418 425 432 473 524 554 572 588 624 648 694 753 781 796 806 857 898 902 922 929 931 938 938 961 982 991 993 1011 1021 1024 1046 1069 1101 1110 1140 1141 1156 1168 1191 1200 1203 1227 1291 1309 1335 1343 1344 1348 1350 1353 1364 1384 1399 1409 1409 1419 1422 1422 1425 1435 1439 1441 1450 1452 1457 2256 2871 2883 2890 2891 2899 2916 2926 2927 2927 2930 2949 2960 2965 2975 2977 2981 2981 2987 2992 2992 2995 3000 3016 3033", "structure_Å": "Al1 0.00 0.00 2.42; C2 1.97 -0.06 3.04; H3 2.35 -1.06 2.76; H4 1.78 -0.11 4.13; C5 3.03 1.00 2.80; H6 3.07 1.21 1.65; C7 2.73 2.35 3.45; H8 1.74 2.73 3.16; H9 3.49 3.09 3.18; H10 2.74 2.24 4.54; C11 4.43 0.53 3.18; H12 5.19 1.28 2.93; H13 4.69 -0.42 2.68; H14 4.47 0.35 4.27; C15 -0.89 -0.87 3.99; H16 -0.18 -1.59 4.45; H17 -1.75 -1.47 3.65; C18 -1.36 0.11 5.09; H19 -1.98 0.90 4.62; C20 -0.20 0.83 5.78; H21 -0.57 1.49 6.58; H22 0.50 0.11 6.23; H23 0.38 1.46 5.07; C24 -2.23 -0.60 6.13; H25 -2.60 0.09 6.90; H26 -1.64 -1.39 6.64; H27 -3.09 -1.09 5.66; C28 -4.24 0.61 2.84; H29 -5.06 1.34 2.87; H30 -3.75 0.59 3.83; H31 -4.67 -0.38 2.65; C32 -3.23 0.98 1.77; O33 -2.20 0.02 1.62; C34 -2.68 2.35 1.82; H35 -3.37 3.06 2.30; C36 -1.29 2.76 1.90; C37 -0.99 3.96 2.77; H38 -1.78 4.72 2.72; H39 -0.04 4.44 2.47; H40 -0.89 3.63 3.82; O41 -0.20 1.84 2.01; Al(s) 0.52 2.02 0.19; Al(s) -1.68 0.31 -0.11; Co(s) 0.60 -0.45 -0.20; Co(s) 2.88 1.25 -0.16; Co(s) -4.05 1.30 -0.08; Co(s) -1.81 2.97 -0.04"}}, "notes": ["Whatever has over nine atoms other than H is in a wider cell than the rest. Each energy is taken against its own cell's clean slab.", "In RPBE the reactant lies above the free molecule at this structure, so that method's rates here mean little.", "No barrier was sought between the gas and its adsorbed state."], "doubts": ["Some of these results are doubtful; see the notes after them."], "notes_on_the_results": {"doubts": ["The top had the program's warning on its electronic state: unconfirmed nonmagnetic state."]}, "run_times": ["a search for a fragment's poses with the learned potential PET-MAD (153 atoms): 2,044 s on 16 vCPUs (AMD EPYC).", "a search for a step's saddles with the learned potential PET-MAD, 2 runs (153 atoms): 2,645 to 6,201 s each on 16 vCPUs (AMD EPYC).", "rev-vdW-DF2 search for a saddle and its ends in our DFT code, with the learned potential PET-MAD choosing the steps, 3 runs (153 atoms): 1,621 to 5,876 s each on 16 vCPUs (Intel Xeon).", "rev-vdW-DF2 relaxation of a slab in our DFT code (112 atoms): 90 s on 16 vCPUs (AMD EPYC).", "rev-vdW-DF2 single point on a slab in our DFT code, with a search for lower electronic states, 3 runs (112 to 153 atoms): 52 to 2,280 s each on 16 vCPUs (AMD EPYC, Intel Xeon).", "r²SCAN+rVV10 single point on a slab in our DFT code, with a search for lower electronic states, 2 runs (112 to 153 atoms): 224 to 906 s each on 16 vCPUs (AMD EPYC, Intel Xeon).", "optB88-vdW single point on a slab in our DFT code, with a search for lower electronic states, 2 runs (112 to 153 atoms): 51 to 100 s each on 16 vCPUs (AMD EPYC, Intel Xeon).", "RPBE single point on a slab in our DFT code, with a search for lower electronic states, 2 runs (112 to 153 atoms): 48 to 60 s each on 16 vCPUs (AMD EPYC, Intel Xeon).", "searches for saddles and their ends with a learned potential, and not DFT (153 atoms): 15 s on one shared H100.", "rev-vdW-DF2 force constants of an adsorbate by finite differences in our DFT code, 7 runs (153 atoms): 1,000 to 5,136 s each on 16 vCPUs (AMD EPYC, Intel Xeon)."]}